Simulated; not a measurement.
{"formula": "Ca8AgSn2", "space_group": "C2/m", "property": "plasma frequency and Fermi velocity", "method": {"name": "r²SCAN", "program": "The DFT code and BoltzTraP2 26.3.1", "known_error": "In our tests on 28 metals, its plasma frequencies missed the measured ones by 13% in the median and were mostly too high, most of all in the magnets Fe and FeSn, at 1.7 and 2.6 times the measured."}, "notes": ["BoltzTraP2 interpolated the bands from 432 irreducible k-points. The sums over the Fermi surface are at 300 K, without spin–orbit coupling. The plasma frequency is Drude's, unscreened. All electrons are taken to have one mean free path λ, which isn't calculated. Correlations that make electrons heavier are left out."], "values": {"plasma_frequency_eV": 2.23, "rms_fermi_velocity_1e5_m_per_s": 3.57, "resistivity_times_mean_free_path_1e-16_ohm_m2": 36.8, "lowest_plasma_frequency_eV": 1.81, "highest_plasma_frequency_eV": 2.75, "resistivity_times_mean_free_path_along_best_axis_1e-16_ohm_m2": 24.3, "resistivity_times_mean_free_path_along_worst_axis_1e-16_ohm_m2": 52.1}, "structure": {"cell": {"a": 19.207, "b": 5.295, "c": 7.413, "beta": 108.22}, "sites": [["Ca", "4i", 0.0959, 0, 0.4365], ["Ca", "4i", 0.1568, 0, 0.9493], ["Ca", "4i", 0.2955, 0, 0.707], ["Ca", "4i", 0.4738, 0, 0.2102], ["Ag", "2a", 0, 0, 0], ["Sn", "4i", 0.3141, 0, 0.2936]], "relaxed_in": "r²SCAN", "starting_structure": "a calculated one from the Alexandria database"}, "ground_state": {"method": "r²SCAN", "program": "dft", "energy_above_hull_meV_per_atom": 51, "magnetic_order": "none"}, "notes_on_the_results": {"notes": ["The plasma frequency is 2.75 eV along c, 2.04 along b and 1.81 normal to the bc plane, with a root mean square of 2.23. On their own k-mesh, these sums have 0.49 states per eV and atom at the Fermi level.", "The resistivity times λ is 24.3 × 10⁻¹⁶ Ω m² along c, 47.1 along b and 52.1 normal to the bc plane, with a harmonic mean of 36.8."]}, "run_times": {"this_property": ["r²SCAN single point with band energies, 5 runs (11 atoms, 144 k-points): from 14 s (bands at 58 k-points) to 29 s (bands at 320 k-points) on 16 vCPUs (AMD EPYC), summing to 1.9 min.", "BoltzTraP2, band interpolation and Boltzmann transport, 3 runs (11 atoms, 7 bands): from 2 s (58 irreducible k-points) to 2 s (432 irreducible k-points) on 4 vCPUs (AMD EPYC), summing to 6 s.", "Together these used 31 vCPU-minutes."]}}